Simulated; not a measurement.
{"formula": "C9H6FeO8", "space_group": "P-1", "property": "magnetic ground state among collinear orders", "method": {"name": "r²SCAN+rVV10", "program": "dft", "known_error": "On insulators without a U in our tests, it told rightly whether a magnet has a net moment or is an antiferromagnet in 124 of 135, missed measured ordered moments by 0.4 μB on average, and gave an order to 9 of 22 that really have none. Its competing phases and elements may have used any of our builds. Put on one zero, their energies agreed within 0.13 meV per atom in nine of ten, but about one magnetic run in fifty ended in another state."}, "notes": ["In a crystal of molecules, the gap in r²SCAN+rVV10 was typically 35 to 45% narrower than by G₀W₀ in our tests."], "values": {"magnetic_order": "none", "kind_of_order_is_decided_in_this_method": true, "net_moment_μB_per_formula_unit": 0.0}, "structure": {"cell": {"a": 6.255, "b": 8.768, "c": 10.571, "alpha": 86.94, "beta": 89.04, "gamma": 68.75}, "sites": [["Fe", "2i", 0.159, 0.2203, 0.321], ["H", "2i", 0.0518, 0.8096, 0.0674], ["H", "2i", 0.1286, 0.1616, 0.7961], ["H", "2i", 0.2064, 0.0139, 0.9265], ["H", "2i", 0.401, 0.5658, 0.1118], ["H", "2i", 0.4478, 0.5921, 0.2765], ["H", "2i", 0.4895, 0.2852, 0.8438], ["C", "2i", -0.002, 0.7896, 0.5363], ["C", "2i", 0.0459, 0.8825, 0.7553], ["C", "2i", 0.0641, 0.1008, 0.8719], ["C", "2i", 0.0898, 0.5544, 0.7143], ["C", "2i", 0.2488, 0.5262, 0.8322], ["C", "2i", 0.2597, 0.2362, 0.161], ["C", "2i", 0.3244, 0.3249, 0.3921], ["C", "2i", 0.3807, 0.0223, 0.3498], ["C", "2i", 0.4891, 0.4083, 0.8201], ["O", "2i", 0.072, 0.9831, 0.1817], ["O", "2i", 0.0979, 0.8025, 0.4479], ["O", "2i", 0.11, 0.4344, 0.6579], ["O", "2i", 0.1629, 0.5862, 0.9296], ["O", "2i", 0.2531, 0.834, 0.7462], ["O", "2i", 0.3427, 0.2315, 0.0639], ["O", "2i", 0.4249, 0.3914, 0.4391], ["O", "2i", 0.4749, 0.1005, 0.63]], "relaxed_in": "r²SCAN+rVV10", "starting_structure": "a measured one from the Crystallography Open Database"}, "ground_state": {"method": "r²SCAN+rVV10", "program": "dft", "energy_above_hull_meV_per_atom": 334}, "notes_on_the_results": {"notes": ["No moments survive from a start with parallel spins."]}}